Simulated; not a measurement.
{"formula": "Zn3Ga", "space_group": "I4/mmm", "property": "relaxed structure and formation energy", "method": {"name": "r²SCAN", "program": "dft", "known_error": "On alloys and other crystals with few anions or none in our tests, it missed measured formation enthalpies by 0.05 eV per atom and volumes by 1.5% on average. Its competing phases and elements may have used any of our builds. Put on one zero, their energies agreed within 0.13 meV per atom in nine of ten, but about one magnetic run in fifty ended in another state."}, "notes": ["A learned potential took the relaxation's first steps, and DFT finished it. No distortion of lower symmetry was looked for, except any that an order of spins or orbitals brings, so the crystal may be unstable against one.", "The hull is built from a list of measured and predicted phases of these elements, in the same method. Most of those were relaxed by a learned potential and then loosely by DFT, which in a few left the potential's cell as it was.", "The states at the Fermi level are averaged over about 0.1 eV.", "A label such as Zn1 counts that element's sites, in the structure's order.", "The formation energy is relative to hcp Zn and α-Ga.", "Our list of phases has no other structure of this formula, so none was compared."], "caution": "Some of these results are doubtful; see the notes after them.", "structure": {"cell": {"a": 3.913, "c": 7.872}, "sites": [["Zn", "2a", 0, 0, 0], ["Zn", "4d", 0, 0.5, 0.25], ["Ga", "2b", 0, 0, 0.5]], "relaxed_in": "r²SCAN", "before_relaxation": {"source": "a calculated one from the Alexandria database", "space_group": "I4/mmm", "cell": {"a": 4.001, "c": 7.908}, "sites": [["Zn", "2a", 0, 0, 0], ["Zn", "4d", 0, 0.5, 0.25], ["Ga", "2b", 0, 0, 0.5]]}}, "values": {"formation_energy_eV_per_atom": 0.065, "energy_above_hull_meV_per_atom": 65, "cohesive_energy_eV_per_atom": 1.75, "band_gap_eV": 0.0, "states_at_fermi_level_per_eV_per_atom": 0.28, "unenhanced_sommerfeld_coefficient_mJ_per_K2_per_mol_of_atoms": 0.66, "density_g_per_cm3": 7.32, "volume_Å3_per_atom": 15.07, "magnetic_order": "none", "dimensions_of_bonding": 3, "is_polar": false, "nearest_neighbours_Å": {"Zn–Ga": 2.77, "Zn–Zn": 2.77}, "neighbours": {"Zn1": "4 Ga at 2.77 Å and 8 Zn at 2.78 Å [cuboctahedron]", "Zn2": "8 Zn (4 at 2.77 and 4 at 2.78 Å) and 4 Ga at 2.78 Å [cuboctahedron]", "Ga": "12 Zn (4 at 2.77 and 8 at 2.78 Å) [cuboctahedron]"}, "shortest_distances_of_other_pairs_Å": {"Ga–Ga": 3.91}, "lowest_mixture_of_other_formulas": [{"formula": "Zn", "share_of_atoms": 0.75}, {"formula": "Ga", "share_of_atoms": 0.25}], "energy_above_that_mixture_meV_per_atom": 65}, "notes_on_the_results": {"notes": ["In a separate calculation of its elastic constants at 0 K, a strain lowered the structure's energy, so it came out mechanically unstable. These values are for it undistorted.", "The relaxed crystal is itself among the listed phases, one from Alexandria.", "No lower state came from starting with parallel spins."]}, "run_times": {"relaxation_and_ground_state": ["The learned potential PET-MAD, first guess at the structure, which DFT may not use (4 atoms): 11 s on 4 vCPUs (AMD EPYC).", "r²SCAN single point, 4 runs (4 atoms): from 8 s (128 k-points, spin-polarised) to 10 s (600 k-points, spin-polarised, light settings) on 4 vCPUs (Intel Xeon), summing to 36 s.", "r²SCAN relaxation (4 atoms, 600 k-points, 5 steps): 14 s on 4 vCPUs (Intel Xeon).", "r²SCAN relaxation (4 atoms, 3,456 k-points, 6 steps): 10 s on 16 vCPUs (Intel Xeon).", "r²SCAN single point with band energies (4 atoms, 800 k-points, bands at 301 k-points): 19 s on 4 vCPUs (Intel Xeon).", "Together these used 8.0 vCPU-minutes."]}}